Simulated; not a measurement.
{"material": "perovskite SrZrO₃ with 4 Ca for Sr in 8 formula units, with its cations in a quasi-random order, stress-free", "wanted": "its permittivity, soft modes and gap, as a capacitor's dielectric", "series": ["perovskite SrMO₃ with 4 Ca for Sr in 8 formula units, with its cations in a quasi-random order, stress-free: M changes", "perovskite SrZrO₃ with 4 M for Sr in 8 formula units, with its cations in a quasi-random order, stress-free: M changes", "perovskite SrZrO₃ with n times 1 Ca for Sr, with its cations in a quasi-random order, stress-free: the share changes", "perovskite AZrO₃ with 4 Ca for A in 8 formula units, with its cations in a quasi-random order, stress-free: A changes"], "method": "Plane-wave PAW DFT in VASP 6.6.1 (a patched build, r10), at 0 K and without spin, in a neutral periodic cell, Sr₄Ca₄Zr₈O₂₄. It has a cutoff of 600 eV, mostly the GW potentials, a correction for Pulay stress, and 8 k-points, moved a quarter of a step off Γ. Its cations' order is the one in that cell whose pair correlations are nearest to a random alloy's. The learned potential PET-MAD searched for distortions from 34 shaken starts, and PBEsol relaxed its lowest 3 minima and went on from the lowest. As the cell repeats, its added Ca atoms form an endless network of sites under 4 Å apart. Each functional relaxed the atoms and the lattice itself, and went on downhill wherever a vibration at Γ was unstable, alone or with a strain, whose stiffness was taken from the learned potential. So only distortions with this cell's period were tried. Force constants are by central differences: along all 117 directions in PBEsol, and along the soft and polar ones (19 in r²SCAN+rVV10 and 21 in the LDA) in the others, with PBEsol's between the rest. Optical permittivities and Born charges are by perturbation theory, which VASP doesn't have for meta-GGAs. So each permittivity that is labelled r²SCAN+rVV10 has that functional's structure and forces, but PBEsol's optical part and Born charges on that structure. For fields of 1 MV/cm, the atoms are relaxed at fixed strain under the field's forces on their zero-field Born charges, with the symmetry that the field leaves. Gaps are on a finer mesh through Γ. A hybrid's is for the r²SCAN+rVV10 structure, as PBEsol's gap there plus the hybrid's change from it on a coarse mesh. The dielectric-dependent hybrid is PBE0 with its share of exact exchange set to 1 over PBEsol's mean optical permittivity there.", "definitions": "Permittivities are relative and at fixed strain, for one domain with classical ions at 0 K, and have no part from moving walls, hopping defects or carriers. a, b and c are the conventional axes of the ideal perovskite structure, as this cell deforms them. Where it shears them, values along a, b and c are along the three perpendicular directions that lie nearest to them. A mean is a third of the trace. A numerical range is for every force constant being 0.1 eV/Å² stiffer or softer, and a permittivity is given as over a value where a direction that carries a dipole is too flat to resolve. The permittivity between two fields is the change in electric displacement over the change in field, each applied to the relaxed cell. An axis's soft mode is the lowest transverse vibration that gives at least a tenth of the ions' permittivity along it, or else the one that gives most. Where several give about a tenth, a slight change in the forces can change which that is. A negative frequency is an imaginary one. A polar distortion is one that allows a polarisation which the ions on their ideal sites wouldn't, and may be only a dopant's off-centring. Shifts are from the nearest ideal sites, less the anions' mean shift. Their polarisation has no part from the electrons, and includes that of the atoms that move around a dopant or vacancy, which isn't ferroelectricity. Space groups hold within 0.012 Å, and coordinations are Hoppe's effective ones. A cell's framework is the bonds of the cations on Zr's sites, up to 1.3 times each one's mean length. The cell counts as its phase while it keeps most of the ideal framework's bonds, gains few others, and keeps roughly its shape, so it may be tilted, distorted, or rebuilt around a dopant.", "known_errors": ["Against measurements, where the first method is judged by marks that were set beforehand. In these checks alone, a cell with any polar distortion counts as having a 1/ε of 0, since none of the measured crystals is ferroelectric.", "1/ε of zirconates, hafnates, scandates and like perovskites at room temperature, in r²SCAN+rVV10, PBEsol and the LDA: 22 values are off by a mean 10%, 13% and 11%, or with signs −2.5%, −8% and −2.3% (mark 20%). That passes.", "1/ε between undoped oxides or their axes, in r²SCAN+rVV10, PBEsol and the LDA: 20 changes are off by 23%, 24% and 26% of their mean size (mark 50%); the sign is right in 20, 20 and 20 of 20 (mark 80%). That passes. Scored again afterwards, with each polar cell's own permittivity: 20 changes are off by 24%, 26% and 26% of their mean size; the sign is right in 20, 19 and 20 of 20.", "1/ε with doping or alloying, in rutile, perovskites and MgO, where Al in rutile has only a sign, in r²SCAN+rVV10, PBEsol and the LDA: 7 changes are off by 132%, 122% and 136% of their mean size (mark 50%); the sign is right in 8, 5 and 7 of 10 (mark 80%). That misses. Scored again afterwards, with each polar cell's own permittivity: 7 changes are off by 62%, 72% and 63% of their mean size; the sign is right in 8, 6 and 7 of 10.", "The permittivity in a field has no check against measurements for such oxides.", "Undoped oxides' soft modes at room temperature, in r²SCAN+rVV10, PBEsol and the LDA: 11 values are off by a mean 17%, 27% and 15%, or with signs −14%, −27% and −9% (mark 15%). That misses.", "Undoped oxides' lattice constants at room temperature, in r²SCAN+rVV10, PBEsol and the LDA: 12 values are off by a mean 0.2%, 0.3% and 1.2%, or with signs −0.2%, −0.3% and −1.2% (mark 0.5%). That passes.", "Undoped oxides' optical permittivity, which for the first method is PBEsol's on its structure, in r²SCAN+rVV10, PBEsol and the LDA: 7 values are off by a mean 15%, 16% and 15%, or with signs 15%, 16% and 15% (mark 10%). That misses.", "Undoped oxides' gaps, mostly optical ones, in HSE06, the dielectric-dependent hybrid, r²SCAN+rVV10, PBEsol and the LDA: 18 values are off by a mean 8%, 6%, 29%, 42% and 40%, or with signs −2.6%, 3.0%, −29%, −42% and −40% (mark 10%); 11 changes are off by 38%, 20%, 38%, 48% and 43% of their mean size (mark 50%); the sign is right in 10, 11, 10, 9 and 10 of 11 (mark 80%). That passes.", "A ferroelectric cell's permittivity is that of one frozen domain. So a dopant or strain that makes it more polar can lower it here, and yet raise it at room temperature, by bringing the Curie point nearer. No such permittivity has a check against measurements.", "A finer k-mesh moved a soft mode's force constant by up to 0.1 eV/Å² in rutile, anatase and SrTiO₃, which is about 3% of a permittivity of 100, and 30% of one of 1,000. Equivalent axes can differ by as much. Four cases were repeated whole on finer meshes, which moved their gaps by under 1%.", "In the first 63 repeats in Quantum ESPRESSO, with other potentials, PBEsol's 1/ε differed by a median 3%. Soft crystals differed more: KTaO₃'s permittivity was about 330 here and 2,500 there, and BaO's 109 and 75.", "A doped cell is one arrangement, and not an average over them. So the arrangement, and the cell's shape, can decide the sign of a change, and of a trend with the share.", "The learned potential slightly favours polar forms. Of the first 135 cells that were searched again from another seed, two ended lower, by 1 and 4 meV per formula unit. "], "doubts": ["Some of these results are doubtful; see the notes after them."], "static_permittivity_along_a_b_c": {"r²SCAN+rVV10": [43.3, 34.1, 29.2], "PBEsol": [49.4, 37.1, 31.3], "LDA": [44.6, 33.1, 28.1]}, "mean_static_permittivity": {"r²SCAN+rVV10": 35.5, "PBEsol": 39.3, "LDA": 35.3}, "optical_permittivity_along_a_b_c": {"PBEsol on the r²SCAN+rVV10 structure": [4.64, 4.68, 4.72], "PBEsol": [4.64, 4.68, 4.72], "LDA": [4.64, 4.68, 4.72]}, "along a (the most polarisable axis in PBEsol)": {"static_permittivity's_numerical_range": {"r²SCAN+rVV10": [40.7, 46.6], "PBEsol": [45.8, 54.7], "LDA": [41.3, 49.4]}, "permittivity_between_fields_of_±1_MV_per_cm": {"r²SCAN+rVV10": 42.8, "PBEsol": 49.0, "LDA": 45.3}, "polarisation_gained_in_each_field_uC_per_cm2": {"r²SCAN+rVV10": [3.7, 3.7], "PBEsol": [4.25, 4.25], "LDA": [3.93, 3.93]}, "energy_stored_in_each_field_J_per_cm3": {"r²SCAN+rVV10": [1.83, 1.83], "PBEsol": [2.11, 2.11], "LDA": [1.96, 1.96]}}, "soft_mode_along_a_b_c_per_cm": {"r²SCAN+rVV10": [103, 165, 178], "PBEsol": [59, 158, 172], "LDA": [57, 164, 213]}, "its_share_of_the_ions'_permittivity": {"r²SCAN+rVV10": [0.12, 0.15, 0.12], "PBEsol": [0.12, 0.15, 0.11], "LDA": [0.13, 0.12, 0.18]}, "the_cell's_lowest_and_highest_optical_vibration_per_cm": {"PBEsol": [59, 768]}, "gap_eV": {"r²SCAN+rVV10": 4.45, "PBEsol": 3.89, "LDA": 3.92, "HSE06": 5.54, "dielectric-dependent hybrid": 5.95}, "dielectric-dependent_hybrid's_share_of_exact_exchange": 0.214, "space_group": {"r²SCAN+rVV10": "Pm, with a polar distortion", "PBEsol": "Pm, with a polar distortion", "LDA": "Pm, with a polar distortion"}, "a_b_c_A": {"r²SCAN+rVV10": [4.047, 4.052, 4.059], "PBEsol": [4.037, 4.042, 4.05], "LDA": [3.999, 4.006, 4.017]}, "angles_deg": {"r²SCAN+rVV10": [88.8, 90.0, 90.0], "PBEsol": [88.8, 90.0, 90.0], "LDA": [88.7, 90.0, 90.0]}, "volume_per_formula_unit_A3": {"r²SCAN+rVV10": 66.55, "PBEsol": 66.07, "LDA": 64.35}, "mean_polar_shift_of_Zr_along_a_b_c_A": {"r²SCAN+rVV10": [0.0, 0.007, 0.008], "PBEsol": [0.0, 0.006, 0.007], "LDA": [0.0, 0.007, 0.007]}, "polarisation_of_the_ions'_shifts_by_formal_charges_uC_per_cm2": {"r²SCAN+rVV10": 2.0, "PBEsol": 1.8, "LDA": 1.9}, "mean_angle_at_the_anions_that_join_octahedra_deg": {"r²SCAN+rVV10": 149.9, "PBEsol": 149.6, "LDA": 148.8}, "what_explains_them_in_r²SCAN+rVV10": {"by_element": {"Sr": {"mean_bond_A": 2.602, "shortest_bond_A": 2.451, "coordination": 7.2, "largest_shift_A": 0.25, "mean_PBEsol_born_charge_along_a_b_c_e": [2.41, 2.54, 2.42]}, "Ca": {"mean_bond_A": 2.487, "shortest_bond_A": 2.338, "coordination": 6.4, "largest_shift_A": 0.31, "mean_PBEsol_born_charge_along_a_b_c_e": [2.4, 2.38, 2.58]}, "Zr": {"mean_bond_A": 2.098, "shortest_bond_A": 2.078, "coordination": 6.0, "largest_shift_A": 0.04, "mean_PBEsol_born_charge_along_a_b_c_e": [5.84, 5.84, 5.93]}, "O": {"largest_shift_A": 0.65, "mean_PBEsol_born_charge_along_a_b_c_e": [-2.75, -2.77, -2.81]}}, "framework's_bonds": {"ideal": 48, "lost": 0, "new": 0}, "valence_edge": {"over_the_mean_potential_at_the_oxygen_cores_eV": 121.42, "elements'_shares": {"O": 0.94}}, "conduction_edge": {"over_the_mean_potential_at_the_oxygen_cores_eV": 125.86, "elements'_shares": {"Zr": 0.85, "O": 0.08, "Sr": 0.05}}}, "changes": {"from": "perovskite SrZrO₃, stress-free", "1000 over the mean static permittivity": {"r²SCAN+rVV10": -0.9, "PBEsol": -1.3, "LDA": -2.1, "methods_agree_on_the_sign": "yes"}, "the permittivity between fields of ±1 MV/cm along the most polarisable axis": {"r²SCAN+rVV10": 6.9, "PBEsol": 9.6, "LDA": 10.2, "methods_agree_on_the_sign": "yes"}, "the gap, in eV": {"r²SCAN+rVV10": 0.15, "PBEsol": 0.13, "LDA": 0.12, "HSE06": 0.19, "dielectric-dependent hybrid": 0.18, "methods_agree_on_the_sign": "yes"}}, "r²SCAN+rVV10_structure": {"cell_A": [[8.094, 0.0, 0.0], [0.0, 8.104, 0.083], [0.0, 0.083, 8.118]], "fractional_positions": {"Sr": "0.0000 0.9861 0.9777; 0.0000 0.9764 0.4853; 0.0000 0.4849 0.4732; 0.5000 0.0182 0.0211", "Ca": "0.0000 0.4707 0.9866; 0.5000 0.0238 0.5178; 0.5000 0.5305 0.0176; 0.5000 0.5185 0.5317", "Zr": "0.2533 0.2537 0.2489; 0.2527 0.2528 0.7492; 0.2527 0.7473 0.2517; 0.2520 0.7476 0.7517; 0.7467 0.2537 0.2489; 0.7473 0.2528 0.7492; 0.7473 0.7473 0.2517; 0.7480 0.7476 0.7517", "O": "0.2088 0.2093 0.9992; 0.0000 0.2178 0.2982; 0.3034 0.0001 0.2974; 0.2973 0.3028 0.4974; 0.0000 0.3094 0.7262; 0.2056 0.0000 0.7113; 0.3001 0.7884 0.0014; 0.0000 0.8045 0.2266; 0.1965 0.5014 0.1990; 0.2097 0.7041 0.5024; 0.0000 0.7078 0.8089; 0.3101 0.4991 0.7960; 0.7912 0.2093 0.9992; 0.5000 0.2916 0.1841; 0.6966 0.0001 0.2974; 0.7027 0.3028 0.4974; 0.5000 0.1860 0.7656; 0.7944 0.0000 0.7113; 0.6999 0.7884 0.0014; 0.5000 0.6758 0.2828; 0.8035 0.5014 0.1990; 0.7903 0.7041 0.5024; 0.5000 0.7850 0.6855; 0.6899 0.4991 0.7960"}}, "notes_on_the_results": {"doubts": ["In r²SCAN+rVV10, PBEsol and the LDA the cell is polar, so its permittivity may be a frozen ferroelectric's, and far from that at room temperature."]}, "run_times": ["a search with the learned potential PET-MAD, 3 runs (20 to 40 atoms): 64 to 188 s each on 16 vCPUs (AMD EPYC).", "PBEsol relaxation in VASP, 4 runs (40 atoms): 280 to 495 s each on 32 vCPUs (AMD EPYC).", "PBEsol forces on displaced atoms in VASP, 8 runs (40 atoms): 1,297 to 2,575 s each on 32 vCPUs (AMD EPYC).", "r²SCAN+rVV10 relaxation in VASP (40 atoms): 1,050 s on 32 vCPUs (Intel Xeon).", "PBEsol permittivity and Born charges by perturbation theory in VASP, 2 runs (40 atoms): 1,065 to 1,753 s each on 32 vCPUs (AMD EPYC).", "r²SCAN+rVV10 forces on displaced atoms in VASP, 6 runs (40 atoms): 659 to 1,582 s each on 32 vCPUs (AMD EPYC, Intel Xeon).", "r²SCAN+rVV10 relaxation under constant forces in VASP (40 atoms): 1,302 s on 32 vCPUs (AMD EPYC).", "r²SCAN+rVV10 levels on a fine mesh in VASP (40 atoms): 1,021 s on 32 vCPUs (AMD EPYC).", "PBEsol relaxation under constant forces in VASP (40 atoms): 292 s on 32 vCPUs (AMD EPYC).", "PBEsol levels on a fine mesh in VASP, 2 runs (40 atoms): 504 to 648 s each on 32 vCPUs (AMD EPYC, Intel Xeon).", "LDA relaxation in VASP (40 atoms): 785 s on 32 vCPUs (AMD EPYC).", "LDA forces on displaced atoms in VASP, 6 runs (40 atoms): 152 to 1,700 s each on 32 vCPUs (AMD EPYC, Intel Xeon).", "LDA permittivity and Born charges by perturbation theory in VASP (40 atoms): 1,441 s on 32 vCPUs (AMD EPYC).", "LDA relaxation under constant forces in VASP (40 atoms): 560 s on 32 vCPUs (AMD EPYC).", "LDA levels on a fine mesh in VASP (40 atoms): 348 s on 32 vCPUs (Intel Xeon).", "HSE06 single point in VASP, 3 runs (20 to 40 atoms): 479 to 1,500 s each on 32 vCPUs (AMD EPYC).", "dielectric-dependent hybrid single point in VASP (40 atoms): 912 s on 32 vCPUs (Intel Xeon).", "PBEsol relaxation in VASP, 4 runs (20 atoms): 86 to 218 s each on 16 vCPUs (AMD EPYC, Intel Xeon).", "PBEsol forces on displaced atoms in VASP, 4 runs (20 atoms): 511 to 692 s each on 16 vCPUs (AMD EPYC, Intel Xeon).", "r²SCAN+rVV10 relaxation in VASP, 2 runs (20 atoms): 686 to 877 s each on 16 vCPUs (AMD EPYC).", "PBEsol permittivity and Born charges by perturbation theory in VASP, 2 runs (20 atoms): 721 to 764 s each on 16 vCPUs (AMD EPYC).", "r²SCAN+rVV10 forces on displaced atoms in VASP, 4 runs (20 atoms): 710 to 871 s each on 16 vCPUs (AMD EPYC, Intel Xeon).", "LDA relaxation in VASP, 2 runs (20 atoms): 154 to 265 s each on 16 vCPUs (AMD EPYC).", "LDA forces on displaced atoms in VASP, 3 runs (20 atoms): 176 to 689 s each on 16 vCPUs (AMD EPYC).", "PBEsol levels on a fine mesh in VASP, 2 runs (20 atoms): 126 to 223 s each on 16 vCPUs (AMD EPYC)."]}